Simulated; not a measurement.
{"material": "amorphous Al₄₉La₃₄Ba₁₇ oxide", "nominal_atomic_percent": {"Al": 20.29, "Ba": 7.04, "La": 14.08, "O": 58.59}, "how_its_cells_were_made": "The learned potential PET-MAD-S 1.6 cooled 6 melts of about 99 atoms (starting temperature 3800 to 4300 K) at 83 to 95 K/ps, with its pressure corrected to DFT's, to 45% of their starting temperature, and then to 300 K in a few ps. VASP, in r²SCAN+rVV10 without spin, then relaxed each glass's atoms and volume at 0 K. Springs kept the hot anions from pairing. So fast a quench leaves more disorder than a real glass has, and the composition may really crystallise or unmix.", "cell": "Number 6 of 6. One cell's values scatter about the glass's.", "atoms_in_the_cell": {"Al": 20, "Ba": 7, "La": 14, "O": 58}, "structure": {"method": "A learned potential's quench, last relaxed in r²SCAN+rVV10 by our DFT code.", "cubic_cell_side_angstrom": 11.478, "positions_angstrom": {"Al": [[0.22, 9.33, 5.45], [6.75, 7.11, 4.42], [3.33, 11.23, 9.84], [4.2, 1.1, 4.99], [0.92, 10.66, 8.04], [6.03, 0.17, 2.74], [1.91, 4.42, 2.63], [0.69, 5.01, 7.53], [0.14, 6.28, 1.41], [5.5, 9.68, 5.52], [4.95, 8.63, 2.67], [8.35, 1.1, 4.47], [7.16, 7.08, 10.26], [4.73, 2.65, 10.27], [7.05, 2.63, 0.9], [4.84, 8.57, 8.36], [1.9, 7.77, 7.57], [9.56, 10.81, 9.64], [9.5, 0.82, 1.3], [10.16, 1.0, 7.12]], "Ba": [[3.15, 6.7, 4.64], [8.59, 4.03, 9.92], [8.16, 8.52, 7.45], [0.25, 1.62, 10.36], [6.5, 0.96, 7.68], [11.47, 9.8, 1.16], [2.86, 1.39, 1.64]], "La": [[2.34, 2.49, 7.01], [8.36, 6.64, 1.6], [2.92, 8.41, 11.23], [5.69, 3.71, 4.2], [2.24, 4.78, 10.34], [10.72, 6.44, 4.69], [8.98, 3.82, 6.38], [5.18, 5.31, 7.75], [7.15, 10.52, 11.41], [10.51, 3.46, 2.26], [8.96, 9.57, 3.81], [10.85, 7.32, 9.72], [4.92, 5.48, 1.06], [0.31, 0.89, 4.37]], "O": [[9.5, 1.36, 3.17], [9.86, 4.37, 4.22], [4.45, 8.91, 4.33], [7.14, 4.43, 7.73], [4.61, 0.93, 9.91], [8.69, 6.76, 9.44], [7.49, 2.47, 5.1], [5.52, 10.14, 1.97], [5.16, 11.36, 5.69], [6.09, 7.22, 2.76], [9.04, 2.06, 7.95], [2.49, 1.06, 5.02], [7.36, 8.28, 0.05], [3.64, 7.58, 7.51], [1.98, 4.7, 6.39], [0.76, 3.72, 8.77], [1.21, 2.9, 3.14], [0.0, 10.02, 3.82], [10.3, 9.36, 10.25], [10.59, 5.5, 6.97], [8.82, 2.54, 0.84], [4.53, 2.6, 5.93], [11.31, 1.07, 1.35], [3.71, 3.27, 0.09], [2.1, 0.34, 8.67], [10.78, 11.4, 8.45], [1.28, 6.39, 8.5], [3.62, 4.62, 2.97], [2.39, 10.91, 11.31], [10.49, 7.54, 2.22], [4.16, 9.65, 9.57], [8.96, 10.58, 1.63], [7.29, 11.32, 3.9], [0.88, 7.24, 0.09], [6.98, 8.76, 5.04], [3.7, 7.8, 1.76], [10.18, 5.4, 0.69], [6.65, 0.99, 1.32], [3.81, 6.35, 10.65], [5.81, 5.91, 5.32], [1.23, 4.58, 0.97], [6.92, 5.69, 11.29], [4.83, 1.32, 3.35], [0.7, 10.72, 6.34], [9.33, 0.28, 5.71], [7.94, 10.56, 9.08], [5.76, 9.44, 7.23], [8.43, 6.85, 4.01], [11.4, 2.03, 6.41], [9.44, 0.45, 10.95], [6.41, 2.88, 10.74], [6.0, 7.37, 8.97], [6.54, 3.89, 2.04], [1.23, 7.93, 5.92], [4.03, 3.56, 8.89], [10.1, 8.63, 5.69], [1.23, 9.04, 8.6], [0.94, 5.87, 3.06]]}}, "density": {"method": "The volume that VASP's r²SCAN+rVV10 gave after the learned potential's quench.", "known_error": "It was 4% from the measured density (root mean square) in 45 oxide glasses and dense films.", "g_per_cm3": 4.8}, "thermal_conductivity": {"method": "Calculated by the harmonic theory of Allen and Feldman, in r²SCAN+rVV10 without spin, by our plane-wave PAW DFT code. That relaxed the cell's atoms again at its volume, to 0.003 eV/Å, and found its force constants by perturbation theory, at 500 eV and Γ. They were interpolated to 4×4×4 wavevectors, with the long-ranged forces of the Born charges. A mode's diffusivity sums its couplings to the others by the heat flux, and we gave that sum's delta function a Gaussian's standard deviation of 1.1 meV, which is four spacings of the lower half of the modes. The modes have Bose–Einstein statistics, and the structure is frozen at every temperature. Anharmonicity, the long free paths of sound waves, any electrons' heat and a film's interfaces are left out.", "known_error": "It usually reads low, and it failed its check on films. For about 55 bulk oxide glasses at room temperature, it gave a median 0.8 of the measured value, and 0.65 to 1.1 for eight in ten. About a quarter of those were measured as diffusivities, which we multiplied by our own heat capacities. For 19 oxide and nitride films the median was 0.8 too, but that range was 0.5 to 1.6, and it predicted the changes between one laboratory's films no better than assuming none. In–Zn and In–Ga–Zn oxides read 0.45 to 0.75, and no oxide of Hf or Zr could be checked. Other temperatures are nearly unchecked, and the cold values can be much lower still, as Si₃N₄'s was at 100 K.", "cautions": ["Some of these results are doubtful; see the notes after them."], "at_300_k_w_per_m_k": 0.684, "along_x_y_and_z_at_300_k_w_per_m_k": [0.675, 0.702, 0.677], "by_temperature_w_per_m_k": {"100 K": 0.363, "150 K": 0.49, "200 K": 0.579, "250 K": 0.641, "300 K": 0.684, "400 K": 0.739, "500 K": 0.769, "600 K": 0.788}, "notes_on_the_results": {"cautions": ["In this cell, some interpolated modes away from Γ are imaginary, and are left out."]}}, "dielectric_response": {"method": "Perturbation theory in r²SCAN+rVV10 by our DFT code, on a shifted 2×2×2 mesh, with the ions' part from the harmonic modes at Γ. One soft mode can dominate that part in a cell.", "known_error": "These weren't themselves checked against measurements. In 356 oxide cells both constants were a median 2% above those of a method in VASP, whose static constant erred by about 25% against measured oxides. That one was 1.6 to 1.8 times too high for five of nine films with much La or Zr, and only 0.4 to 0.6 of the four highest measured constants, those of Nb₂O₅, SrTa₂O₆, LaLuO₃ and a bismuth borate.", "electronic_dielectric_constant": 3.39, "static_dielectric_constant": 16.3, "mean_born_charges_e": {"Al": 2.59, "Ba": 2.68, "La": 3.89, "O": -2.16}}, "run_times": ["r²SCAN+rVV10 relaxation, perturbation theory with a field and Allen–Feldman sums in our DFT code (99 atoms): 649 s on 16 vCPUs (AMD EPYC)."]}